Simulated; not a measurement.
{"formula": "Sc2AlCrO6", "space_group": "R3", "property": "electric field gradients and quadrupole couplings", "method": {"name": "r²SCAN+U (U = 1 eV on Cr)", "program": "dft", "known_error": "In our tests on 74 crystals, none a known magnet or with a U, 83 quadrupole couplings lay typically 10% from the measured ones, but small ones can be far off, and in four salts with nearly degenerate d orbitals Fe's Mössbauer splittings were mostly 1.6 to 3 times too large."}, "notes": ["The gradients are for atoms at rest. Vzz is the tensor's principal value of largest size. A coupling is the size of eQVzz/h, for the isotope's tabulated quadrupole moment Q (Stone, IAEA, INDC(NDS)-0833, 2021). A site's number counts its element's sites in the structure's order.", "The gradients are those of the magnetic state, whose order, uneven filling of the orbitals or slight distortion can give a site a gradient or an asymmetry that the structure's symmetry forbids. Where it makes a site's atoms differ, the largest is given. An NQR line leaves out the hyperfine field of that order, which would split it.", "The remaining notes are on the crystal's structure and ground state.", "In our tests on oxides, the gap in r²SCAN with a U missed measured ones by 0.5 eV on average, and was about as often too wide as too narrow.", "r²SCAN+U can choose the wrong magnetic order, or give one to a crystal that really has none."], "structure": {"cell": {"a": 5.119, "c": 13.447}, "sites": [["Sc", "3a", 0, 0, 0], ["Sc", "3a", 0, 0, 0.4986], ["Al", "3a", 0, 0, 0.2126], ["Cr", "3a", 0, 0, 0.7104], ["O", "9b", 0.0508, 0.3423, 0.281], ["O", "9b", 0.0583, 0.6999, 0.7842]], "relaxed_in": "r²SCAN+U (U = 1 eV on Cr)", "starting_structure": "a calculated one from the Alexandria database"}, "values": {"sites": {"Sc1": {"Vzz_1e21_V_per_m2": 3.05, "asymmetry": 0.0, "isotope": "45Sc", "quadrupole_coupling_size_MHz": 16.2, "highest_NQR_line_MHz": 3.48}, "Sc2": {"Vzz_1e21_V_per_m2": 4.43, "asymmetry": 0.0, "isotope": "45Sc", "quadrupole_coupling_size_MHz": 23.6, "highest_NQR_line_MHz": 5.05}, "Al": {"Vzz_1e21_V_per_m2": 0.24, "asymmetry": 0.0, "Vzz_axis": "along c", "isotope": "27Al", "quadrupole_coupling_size_MHz": 0.851, "highest_NQR_line_MHz": 0.255}, "Cr": {"Vzz_1e21_V_per_m2": 0.039, "asymmetry": 0.0, "isotope": "53Cr", "quadrupole_coupling_size_MHz": 0.142, "highest_NQR_line_MHz": 0.071}, "O1": {"Vzz_1e21_V_per_m2": 4.11, "asymmetry": 0.4, "isotope": "17O", "quadrupole_coupling_size_MHz": 2.54, "highest_NQR_line_MHz": 0.741}, "O2": {"Vzz_1e21_V_per_m2": 4.14, "asymmetry": 0.41, "isotope": "17O", "quadrupole_coupling_size_MHz": 2.56, "highest_NQR_line_MHz": 0.746}}}, "ground_state": {"method": "r²SCAN+U", "program": "dft", "energy_above_hull_meV_per_atom": 52, "magnetic_order": "antiferromagnetic"}, "notes_on_the_results": {"notes": ["By Löwdin's projections, Al's p orbital along the axis of Vzz holds 0.46 electrons, and the two across it 0.45 each on average. These counts move charge from anions to cations, so they compare only between sites with like neighbours, and to about 0.03 electron. In our tests an imbalance of under 0.2 electron followed the gradient poorly."]}, "run_times": {"this_property": ["r²SCAN+U single point with electric field gradients (20 atoms, 256 k-points, spin-polarised): 22 s on 16 vCPUs (AMD EPYC).", "r²SCAN+U single point (20 atoms, 256 k-points, spin-polarised): 35 s on 16 vCPUs (AMD EPYC).", "Together these used 15 vCPU-minutes."]}}